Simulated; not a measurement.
{"subject": "Diffusion of Ti in place of Ni, with one Ni vacancy, along the Σ3 (112)[1-10] symmetric tilt boundary of NiAl (CsCl type)", "series": ["Vacancies, alone or with a guest, diffusing along the Σ3 (112)[1-10] symmetric tilt boundary of NiAl (CsCl type), in which the moving element changes", "Diffusion of Ti in place of Ni, with one Ni vacancy, along grain boundaries of NiAl (CsCl type), in which the boundary changes"], "method": "Plane-wave PAW r²SCAN, at a cutoff of 480 eV, with no spin–orbit coupling, zero-point energy, tunnelling or entropy. The periodic cell has 176 sites and one defect, 9.5 Å from its images. Its size is fixed, as are the atoms at its second boundary, 13.0 Å away. The perfect crystal's cell has 128 sites, and meshes that are about as dense. A learned potential proposed the defect's forms and the hops between them, some of several atoms at once, within about 4.5 Å of the boundary. An optimiser of ours then relaxed on r²SCAN's forces the forms that might be lowest, and the forms and saddles of the lowest routes, aiming at 0.03 eV/Å, on 5 k-points and with a Gaussian smearing of 0.25 eV. Those runs had no spin. It passed by those of the host's hops that the potential, corrected by the case's DFT results, put about 0.3 eV or more under their route's top. Hops in which atoms pass from site to site in a ring round the cell, or that take an antisite about half its width from the rest of the defect, were left out. Each relaxed hop was traced from end to end, in steps that move no atom by more than about 1 Å, so a short one may have no points but its ends and its top. No frequencies were calculated. Each energy is a single point on 29 k-points, with a search for lower electronic states, extrapolated from a smearing of 0.15 eV. There the program solves a few k-points and interpolates to the rest, and the search's trials take a coarser mesh. The other methods are such single points on r²SCAN's deciding structures, on 29 k-points, scaled to their own volume of NiAl: PBEsol (360 eV, lengths × 0.9993) and RPBE (360 eV, lengths × 1.0186). Lengths, charges and moments are r²SCAN's. A route is a chain of hops that carries Ti on without end, at least partly along the named direction, and its migration barrier is its highest point over that defect's lowest form. A guest and its vacancy or extra atom travel together, within about half the cell's width, so routes on which they part are left out. Of the host's atoms only Ni was sent from site to site, so forms and routes with antisites weren't sought, though any that turned up count. They could raise or lower the barrier. Each migration barrier counts from the lowest state in its own cell, so where the boundary binds the mover it can have a higher one than the crystal and still carry more.", "known_errors": "In random cases without a gap, a second search, twice as hard and on another potential, changed the easiest direction's value by 0.03 eV on average (2% of the mean value), and by over 0.1 eV in 4 of 32, and the other direction's by 0.02 eV on average (1% of the mean value), and by over 0.1 eV in 3 of 32. In tests, mostly of metals' grain boundaries, a new search in a cell of about twice the area changed the easiest direction's value by 0.15 eV on average (8% of the mean value), and by over 0.1 eV in 7 of 12, and the other direction's by 0.13 eV on average (6% of the mean value), and by over 0.1 eV in 3 of 11. One ordered boundary or interface at 0 K isn't a real one, which is more disordered and has many routes. ", "lab_check": "Too few measurements could be compared to pass or fail our migration barriers in conducting compounds. The mean error of r²SCAN was 1.56 eV for 3 loosely measured activation energies of guests in films of TiN (205% of their size, with all of ours too high). Such measurements disagree widely, and a film may have open gaps between its grains.", "clean_boundary": {"method": "r²SCAN", "crystal": "CsCl type", "sigma": 3, "disorientation_deg": 60.0, "energy_J_m2": 0.427, "excess_volume_A": 0.12, "roomiest_hole_radius_A": 1.81, "roomiest_hole_radius_in_the_bulk_A": 1.6, "repeat_in_coincidence_cells": 1, "found_by": "A search of 1,011 trials on interatomic potentials, ranked by the learned PET-MAD, varied the grains' slide, the boundary's number of atoms and its repeat, at the crystal's composition. r²SCAN relaxed the lowest candidates, and this is the lowest of those that ended soundly, or the simplest that ties with it."}, "doubts": ["Some of these results are doubtful; see the notes after them."], "in_the_perfect_crystal": [{"defect": "Ti in place of Ni, with one Ni vacancy", "searched": {"PET-MAD": {"starts": 20, "forms": 4, "paths": 14}, "r²SCAN": {"forms": 2, "paths": 2}}, "forms": [{"form": "A", "Ti": {"neighbours_A": {"Al": [2.6, 2.6, 2.61, 2.61, 2.61, 2.61, 2.62, 2.62], "Ni": [2.79, 2.79, 2.8, 2.81, 2.84, 2.85]}, "next_atom_beyond_those_A": 4.03, "Voronoi_volume_A3": 13.0, "from_the_nearest_Ni_site_A": 0.03, "Bader_charge_e": 0.93, "moment_muB": 0.74}, "emptiest_Ni_site_before_it_was_emptied": {"neighbours_A": {"Al": [2.48, 2.48, 2.48, 2.48, 2.48, 2.48, 2.48, 2.48], "Ni": [2.86, 2.86, 2.86, 2.86, 2.86, 2.86]}, "next_atom_beyond_those_A": 4.05, "Voronoi_volume_A3": 11.7}, "nearest_atom_to_that_site_now_A": 2.34, "Ti_to_that_A": 4.02, "over_the_lowest_form_eV": {"r²SCAN": 0.0}}, {"form": "B", "Ti": {"neighbours_A": {"Al": [2.58, 2.58, 2.58, 2.58, 2.62, 2.63, 2.63, 2.63], "Ni": [2.72, 2.78, 2.78, 2.79, 2.79]}, "next_atom_beyond_those_A": 4.0, "Voronoi_volume_A3": 13.0, "from_the_nearest_Ni_site_A": 0.12, "Bader_charge_e": 0.84, "moment_muB": 0.58}, "emptiest_Ni_site_before_it_was_emptied": {"neighbours_A": {"Al": [2.48, 2.48, 2.48, 2.48, 2.48, 2.48, 2.48, 2.48], "Ni": [2.86, 2.86, 2.86, 2.86, 2.86, 2.86]}, "next_atom_beyond_those_A": 4.05, "Voronoi_volume_A3": 11.7}, "nearest_atom_to_that_site_now_A": 2.42, "Ti_to_that_A": 2.99, "over_the_lowest_form_eV": {"r²SCAN": 0.55}}], "main_hops": [{"hop": 1, "between_forms": ["B", "B"], "atoms_that_move_A": [["Ti", 3.11]], "Ti_at_the_top": {"neighbours_A": {"Al": [2.44, 2.44, 2.44, 2.44]}, "next_atom_beyond_those_A": 3.17, "Voronoi_volume_A3": 16.7}, "top_over_its_two_ends_eV": {"r²SCAN": [1.26, 1.26]}, "top_over_the_lowest_form_eV": {"r²SCAN": 1.81}}, {"hop": 2, "between_forms": ["A", "B"], "atoms_that_move_A": [["Ni", 2.97]], "Ni_at_the_top": {"neighbours_A": {"Al": [2.18, 2.21, 2.33, 2.37]}, "next_atom_beyond_those_A": 2.84, "Voronoi_volume_A3": 15.3, "moment_muB": 0.06}, "top_over_its_two_ends_eV": {"r²SCAN": [2.87, 2.32]}, "top_over_the_lowest_form_eV": {"r²SCAN": 2.87}}], "lowest_route_in_any_direction": {"hops_in_a_repeat": 5, "repeat_A": 2.86, "highest_hop": 2, "migration_barrier_eV": {"r²SCAN": 2.87, "PBEsol": 2.73, "RPBE": 2.47}}}], "at_the_boundary": [{"defect": "Ti in place of Ni, with one Ni vacancy", "searched": {"PET-MAD": {"starts": 76, "forms": 83, "paths": 586}, "r²SCAN": {"forms": 20, "paths": 14, "further_tops_looked_at": 4}}, "forms": [{"form": "A", "Ti": {"height_A": 0.01, "neighbours_A": {"Al": [2.51, 2.62, 2.64, 2.67, 2.7, 2.7, 2.7, 2.71], "Ni": [2.71, 2.71, 2.73, 2.74, 2.98, 3.0]}, "next_atom_beyond_those_A": 3.93, "Voronoi_volume_A3": 13.3, "from_the_nearest_Ni_site_A": 0.18}, "emptiest_Ni_site_before_it_was_emptied": {"height_A": 2.35, "neighbours_A": {"Al": [2.43, 2.43, 2.47, 2.49, 2.49, 2.5, 2.5, 2.52], "Ni": [2.85, 2.85, 2.89, 2.89, 2.9, 2.9]}, "next_atom_beyond_those_A": 4.01, "Voronoi_volume_A3": 11.8}, "nearest_atom_to_that_site_now_A": 2.33, "Ti_to_that_A": 3.89, "over_the_lowest_form_eV": {"r²SCAN": 0.0}}, {"form": "B", "Ti": {"height_A": 0.04, "neighbours_A": {"Al": [2.52, 2.62, 2.65, 2.67, 2.69, 2.69, 2.7, 2.71], "Ni": [2.7, 2.7, 2.75, 2.75, 2.99, 3.02]}, "next_atom_beyond_those_A": 3.87, "Voronoi_volume_A3": 13.3, "from_the_nearest_Ni_site_A": 0.2}, "emptiest_Ni_site_before_it_was_emptied": {"height_A": 3.58, "neighbours_A": {"Al": [2.43, 2.46, 2.47, 2.47, 2.47, 2.49, 2.49, 2.5], "Ni": [2.82, 2.83, 2.85, 2.85, 2.9, 2.9]}, "next_atom_beyond_those_A": 4.03, "Voronoi_volume_A3": 11.6}, "nearest_atom_to_that_site_now_A": 2.32, "Ti_to_that_A": 4.08, "over_the_lowest_form_eV": {"r²SCAN": 0.08}}, {"form": "C", "Ti": {"height_A": 1.06, "neighbours_A": {"Ni": [2.37, 2.65, 2.69, 2.93, 2.93, 2.94], "Al": [2.58, 2.64, 2.64, 2.66, 2.67, 2.69, 2.74, 3.2]}, "next_atom_beyond_those_A": 3.54, "Voronoi_volume_A3": 13.2, "from_the_nearest_Ni_site_A": 0.25}, "emptiest_Ni_site_before_it_was_emptied": {"height_A": 2.35, "neighbours_A": {"Al": [2.43, 2.43, 2.47, 2.49, 2.49, 2.5, 2.5, 2.52], "Ni": [2.85, 2.85, 2.89, 2.89, 2.9, 2.9]}, "next_atom_beyond_those_A": 4.01, "Voronoi_volume_A3": 11.8}, "nearest_atom_to_that_site_now_A": 2.16, "Ti_to_that_A": 3.95, "over_the_lowest_form_eV": {"r²SCAN": 0.09}}, {"form": "D", "Ti": {"height_A": 0.76, "neighbours_A": {"Al": [2.59, 2.61, 2.61, 2.69, 2.73, 2.73, 2.89, 3.03, 3.22], "Ni": [2.63, 2.63, 3.05, 3.05, 3.2]}, "next_atom_beyond_those_A": 3.71, "Voronoi_volume_A3": 15.3, "from_the_nearest_Ni_site_A": 0.51, "moment_muB": 0.74}, "emptiest_Ni_site_before_it_was_emptied": {"height_A": 1.26, "neighbours_A": {"Al": [2.45, 2.45, 2.45, 2.46, 2.51, 2.54, 2.54], "Ni": [2.52, 2.82, 2.85, 2.85, 2.88, 2.88]}, "next_atom_beyond_those_A": 3.54, "Voronoi_volume_A3": 12.0}, "nearest_atom_to_that_site_now_A": 2.02, "Ti_to_that_A": 2.02, "over_the_lowest_form_eV": {"r²SCAN": 0.18}}, {"form": "E", "Ti": {"height_A": 1.02, "neighbours_A": {"Ni": [2.36, 2.78, 2.81, 2.86, 2.89, 3.02], "Al": [2.6, 2.62, 2.63, 2.64, 2.65, 2.66, 2.71]}, "next_atom_beyond_those_A": 3.23, "Voronoi_volume_A3": 13.3, "from_the_nearest_Ni_site_A": 0.25, "moment_muB": 0.5}, "emptiest_Ni_site_before_it_was_emptied": {"height_A": 1.26, "neighbours_A": {"Al": [2.45, 2.45, 2.45, 2.46, 2.51, 2.54, 2.54], "Ni": [2.52, 2.82, 2.85, 2.85, 2.88, 2.88]}, "next_atom_beyond_those_A": 3.54, "Voronoi_volume_A3": 12.0}, "nearest_atom_to_that_site_now_A": 2.31, "Ti_to_that_A": 4.03, "over_the_lowest_form_eV": {"r²SCAN": 0.32}}, {"form": "F", "Ti": {"height_A": 0.05, "neighbours_A": {"Al": [2.51, 2.61, 2.64, 2.68, 2.68, 2.69, 2.7, 2.7], "Ni": [2.68, 2.68, 2.69, 2.69, 2.99]}, "next_atom_beyond_those_A": 3.87, "Voronoi_volume_A3": 13.2, "from_the_nearest_Ni_site_A": 0.25}, "emptiest_Ni_site_before_it_was_emptied": {"height_A": 2.35, "neighbours_A": {"Al": [2.43, 2.43, 2.47, 2.49, 2.49, 2.5, 2.5, 2.52], "Ni": [2.85, 2.85, 2.89, 2.89, 2.9, 2.9]}, "next_atom_beyond_those_A": 4.01, "Voronoi_volume_A3": 11.8}, "nearest_atom_to_that_site_now_A": 2.31, "Ti_to_that_A": 3.07, "over_the_lowest_form_eV": {"r²SCAN": 0.41}}, {"form": "G", "Ti": {"height_A": 2.11, "neighbours_A": {"Ni": [2.54, 2.63, 2.63, 3.1, 3.12, 3.15, 3.25], "Al": [2.57, 2.6, 2.6, 2.68, 2.73, 2.77, 2.79, 2.92]}, "next_atom_beyond_those_A": 3.68, "Voronoi_volume_A3": 13.9, "from_the_nearest_Ni_site_A": 0.52}, "emptiest_Ni_site_before_it_was_emptied": {"height_A": 1.26, "neighbours_A": {"Al": [2.45, 2.45, 2.45, 2.46, 2.51, 2.54, 2.54], "Ni": [2.52, 2.82, 2.85, 2.85, 2.88, 2.88]}, "next_atom_beyond_those_A": 3.54, "Voronoi_volume_A3": 12.0}, "nearest_atom_to_that_site_now_A": 1.14, "Ti_to_that_A": 3.6, "host_atoms_well_off_their_sites": 1, "over_the_lowest_form_eV": {"r²SCAN": 0.5}}, {"form": "H", "Ti": {"height_A": 0.01, "neighbours_A": {"Ni": [2.42, 2.48, 2.49, 2.52, 2.53, 2.69], "Al": [2.63, 2.8, 2.84, 2.9, 2.96, 3.0, 3.1]}, "next_atom_beyond_those_A": 3.81, "Voronoi_volume_A3": 13.9, "from_the_nearest_Ni_site_A": 2.38}, "antisites": ["Al on Ni, 4.0 Å from the empty site", "Ti on Al, 2.5 Å from the empty site"], "element_of_the_empty_site": "Ni", "emptiest_Ni_site_before_it_was_emptied": {"height_A": 1.26, "neighbours_A": {"Al": [2.45, 2.45, 2.45, 2.46, 2.51, 2.54, 2.54], "Ni": [2.52, 2.82, 2.85, 2.85, 2.88, 2.88]}, "next_atom_beyond_those_A": 3.54, "Voronoi_volume_A3": 12.0}, "nearest_atom_to_that_site_now_A": 0.18, "Ti_to_that_A": 2.69, "host_atoms_well_off_their_sites": 1, "over_the_lowest_form_eV": {"r²SCAN": 0.6}}, {"form": "I", "Ti": {"height_A": 1.01, "neighbours_A": {"Ni": [2.36, 2.68, 2.84, 2.94, 3.01], "Al": [2.58, 2.65, 2.65, 2.66, 2.66, 2.67, 2.75, 3.13]}, "next_atom_beyond_those_A": 3.53, "Voronoi_volume_A3": 14.0, "from_the_nearest_Ni_site_A": 0.28, "moment_muB": 0.38}, "emptiest_Ni_site_before_it_was_emptied": {"height_A": 0.0, "neighbours_A": {"Al": [2.48, 2.48, 2.52, 2.52, 2.55, 2.55, 2.55, 2.55], "Ni": [2.88, 2.88, 2.88, 2.88, 2.89, 2.89]}, "next_atom_beyond_those_A": 4.04, "Voronoi_volume_A3": 12.3}, "nearest_atom_to_that_site_now_A": 2.45, "Ti_to_that_A": 2.7, "over_the_lowest_form_eV": {"r²SCAN": 0.97}}, {"form": "J", "Ti": {"height_A": 2.39, "neighbours_A": {"Al": [2.56, 2.61, 2.61, 2.61, 2.61, 2.61, 2.63, 2.65], "Ni": [2.69, 2.7, 2.8, 2.88, 2.88]}, "next_atom_beyond_those_A": 4.0, "Voronoi_volume_A3": 13.1, "from_the_nearest_Ni_site_A": 0.06, "moment_muB": 0.38}, "emptiest_Ni_site_before_it_was_emptied": {"height_A": 0.0, "neighbours_A": {"Al": [2.48, 2.48, 2.52, 2.52, 2.55, 2.55, 2.55, 2.55], "Ni": [2.88, 2.88, 2.88, 2.88, 2.89, 2.89]}, "next_atom_beyond_those_A": 4.04, "Voronoi_volume_A3": 12.3}, "nearest_atom_to_that_site_now_A": 2.39, "Ti_to_that_A": 2.95, "over_the_lowest_form_eV": {"r²SCAN": 1.48}}], "main_hops": [{"hop": 1, "between_forms": ["E", "H"], "atoms_that_move_A": [["Al", 2.27], ["Ti", 2.21]], "Ti_at_the_top": {"height_A": 0.46, "neighbours_A": {"Ni": [2.28, 2.5, 2.58], "Al": [2.65, 2.7, 2.79, 2.83, 2.93, 2.96]}, "next_atom_beyond_those_A": 3.02, "Voronoi_volume_A3": 15.2}, "top_over_its_two_ends_eV": {"r²SCAN": [0.87, 0.59]}, "top_over_the_lowest_form_eV": {"r²SCAN": 1.19}}, {"hop": 2, "between_forms": ["F", "J"], "atoms_that_move_A": [["Ti", 3.13]], "Ti_at_the_top": {"height_A": 1.31, "neighbours_A": {"Al": [2.47, 2.47, 2.51, 2.57]}, "next_atom_beyond_those_A": 2.89, "Voronoi_volume_A3": 16.8}, "top": "A saddle that converged only to 0.10 eV/Å.", "top_over_its_two_ends_eV": {"r²SCAN": [2.05, 0.98]}, "top_over_the_lowest_form_eV": {"r²SCAN": 2.46}}, {"hop": 3, "between_forms": ["I", "D"], "atoms_that_move_A": [["Ni", 3.0]], "Ni_at_the_top": {"height_A": 0.57, "neighbours_A": {"Al": [2.24, 2.34, 2.41, 2.47], "Ti": [2.26]}, "next_atom_beyond_those_A": 2.96, "Voronoi_volume_A3": 15.0, "moment_muB": 0.03}, "top_over_its_two_ends_eV": {"r²SCAN": [1.79, 2.58]}, "top_over_the_lowest_form_eV": {"r²SCAN": 2.76}}, {"hop": 4, "between_forms": ["C", "I"], "atoms_that_move_A": [["Ni", 3.03]], "Ni_at_the_top": {"height_A": 1.29, "neighbours_A": {"Al": [2.21, 2.23, 2.3, 2.36]}, "next_atom_beyond_those_A": 2.64, "Voronoi_volume_A3": 15.1}, "top_over_its_two_ends_eV": {"r²SCAN": [2.75, 1.88]}, "top_over_the_lowest_form_eV": {"r²SCAN": 2.85}}, {"hop": 5, "between_forms": ["one that isn't listed", "one that isn't listed"], "atoms_that_move_A": [["Ni", 2.96]], "Ni_at_the_top": {"height_A": 1.53, "neighbours_A": {"Al": [2.17, 2.2, 2.27, 2.41]}, "next_atom_beyond_those_A": 2.89, "Voronoi_volume_A3": 14.8}, "top_over_the_lowest_form_eV": {"r²SCAN": 2.89}}, {"hop": 6, "between_forms": ["G", "J"], "atoms_that_move_A": [["Ni", 3.05], ["Al", 1.2]], "Ni_at_the_top": {"height_A": 0.55, "neighbours_A": {"Al": [2.21, 2.33, 2.38, 2.44], "Ni": [2.38]}, "next_atom_beyond_those_A": 3.04, "Voronoi_volume_A3": 15.4, "moment_muB": 0.04}, "top_over_its_two_ends_eV": {"r²SCAN": [2.41, 1.42]}, "top_over_the_lowest_form_eV": {"r²SCAN": 2.9}}, {"hop": 7, "between_forms": ["one that isn't listed", "one that isn't listed"], "atoms_that_move_A": [["Ni", 2.96]], "Ni_at_the_top": {"height_A": 1.71, "neighbours_A": {"Al": [2.16, 2.22, 2.37], "Ti": [2.3]}, "next_atom_beyond_those_A": 2.63, "Voronoi_volume_A3": 13.7}, "top_over_the_lowest_form_eV": {"r²SCAN": 2.94}}], "lowest_route_along_[1-10]": {"hops_in_a_repeat": 7, "repeat_A": {"[1-10]": 4.05, "[11-1]": 0.0}, "highest_hop": 3, "migration_barrier_eV": {"r²SCAN": 2.76, "PBEsol": 2.63, "RPBE": 2.4}}, "lowest_route_along_[11-1]": {"hops_in_a_repeat": 18, "repeat_A": {"[1-10]": 0.0, "[11-1]": 4.96}, "highest_hop": 7, "migration_barrier_eV": {"r²SCAN": 2.94, "PBEsol": 2.82, "RPBE": 2.58}}}], "result": {"in the perfect crystal": {"migration_barrier_eV": {"r²SCAN": 2.87, "PBEsol": 2.73, "RPBE": 2.47}}, "along [1-10]": {"migration_barrier_eV": {"r²SCAN": 2.76, "PBEsol": 2.63, "RPBE": 2.4}}, "along [11-1]": {"migration_barrier_eV": {"r²SCAN": 2.94, "PBEsol": 2.82, "RPBE": 2.58}}, "segregation_energy_eV_negative_if_bound": {"r²SCAN": -0.69, "PBEsol": -0.68, "RPBE": -0.63}, "easiest_top_over_the_lowest_state_in_the_perfect_crystal_eV": {"r²SCAN": 2.06, "PBEsol": 1.95, "RPBE": 1.77}, "easiest_direction_less_the_perfect_crystal_eV": {"r²SCAN": -0.11, "PBEsol": -0.11, "RPBE": -0.07}, "agreement": "The methods agree on the sign. In r²SCAN, PBEsol and RPBE the migration barrier is lower along the boundary. They span 0.04 eV, or 36% of the largest.", "with_the_segregation_energy_counted": {"about": "That difference plus the segregation energy is the change in the activation energy of the flux that this defect carries, while it's dilute and in equilibrium with the perfect crystal. A strongly bound one soon fills its sites, and then gains less. Another defect may carry more.", "easiest_direction_less_the_perfect_crystal_eV": {"r²SCAN": -0.81, "PBEsol": -0.79, "RPBE": -0.7}, "agreement": "The methods agree on the sign. In r²SCAN, PBEsol and RPBE that flux has a lower activation energy along the boundary. They span 0.11 eV, or 14% of the largest."}, "log10_rates": {"about": "The common logarithm of (kT/h) exp(−E/kT), per second, with that migration barrier as E. The prefactor is assumed, and entropies and correlation are left out, so it may be off by a few powers of ten. It's for a defect that is already there.", "at_100_C": {"easiest direction": {"r²SCAN": -24.4, "PBEsol": -22.6, "RPBE": -19.5, "spread": 4.9}, "perfect crystal": {"r²SCAN": -25.9, "PBEsol": -24.0, "RPBE": -20.5, "spread": 5.4}}, "at_400_C": {"easiest direction": {"r²SCAN": -7.5, "PBEsol": -6.5, "RPBE": -4.8, "spread": 2.7}, "perfect crystal": {"r²SCAN": -8.3, "PBEsol": -7.3, "RPBE": -5.3, "spread": 3.0}}}}, "structures": {"of": "Ti in place of Ni, with one Ni vacancy, at the boundary, relaxed in r²SCAN", "cell_A": [[8.0999, 4.9602, 0.0], [-8.0999, 4.9602, 0.0], [0.0, 0.0, 25.9508]], "boundary_at_z_A": 12.98, "symbols": "Al Al Al Al Al Al Al Al Al Al Al Al Ni Ni Ni Ni Ni Ni Ni Ni Ni Ni Ni Ni Al Al Al Al Al Al Al Al Al Al Al Al Al Al Al Al Al Al Al Al Al Al Al Al Al Al Al Al Al Al Al Al Al Al Al Al Al Al Al Al Al Al Al Al Al Al Al Al Al Al Al Al Al Al Al Al Al Al Al Al Al Al Al Al Al Al Al Al Al Al Al Al Al Al Al Al Ni Ni Ni Ni Ni Ni Ni Ni Ni Ni Ni Ni Ni Ni Ni Ni Ni Ni Ni Ni Ni Ni Ni Ni Ni Ni Ni Ni Ni Ni Ni Ni Ni Ni Ni Ni Ni Ni Ni Ni Ni Ni Ni Ni Ni Ni Ni Ni Ni Ni Ni Ni Ni Ni Ni Ni Ni Ni Ni Ni Ni Ni Ni Ni Ni Ni Ni Ni Ni Ni Ni Ni Ni Ni Ti", "lowest_form_A": [[-1.01, 5.8, 0.0], [-3.04, 7.44, 1.31], [-3.04, 7.44, 24.64], [3.04, 0.83, 0.0], [1.01, 2.48, 1.31], [1.01, 2.48, 24.64], [3.04, 5.8, 0.0], [1.01, 7.44, 1.31], [1.01, 7.44, 24.64], [7.09, 5.8, 0.0], [5.06, 7.44, 1.31], [5.06, 7.44, 24.64], [-1.01, 8.28, 0.0], [-3.04, 9.89, 1.26], [-3.04, 9.89, 24.69], [3.04, 3.32, 0.0], [1.01, 4.93, 1.26], [1.01, 4.93, 24.69], [3.04, 8.28, 0.0], [1.01, 9.89, 1.26], [1.01, 9.89, 24.69], [7.09, 8.28, 0.0], [5.06, 9.89, 1.26], [5.06, 9.89, 24.69], [-1.01, 9.1, 2.38], [-3.04, 5.79, 3.56], [-1.01, 7.45, 4.72], [-3.04, 9.11, 5.91], [-1.0, 5.8, 7.04], [-3.04, 7.46, 8.23], [-1.0, 9.11, 9.4], [-3.04, 5.68, 10.45], [-0.95, 7.54, 11.65], [-3.04, 9.09, 12.97], [-0.96, 7.49, 14.3], [-3.04, 5.77, 15.52], [-1.0, 9.11, 16.54], [-3.04, 7.45, 17.73], [-1.01, 5.8, 18.9], [-3.04, 9.11, 20.04], [-1.01, 7.45, 21.23], [-3.04, 5.79, 22.4], [-1.01, 9.1, 23.57], [3.04, 4.14, 2.38], [1.01, 0.83, 3.56], [3.04, 2.49, 4.72], [1.01, 4.15, 5.91], [3.02, 0.84, 7.05], [1.02, 2.5, 8.24], [3.03, 4.15, 9.4], [1.02, 0.86, 10.58], [2.98, 2.58, 11.65], [0.98, 4.17, 12.97], [2.98, 2.53, 14.3], [1.02, 0.84, 15.36], [3.02, 4.15, 16.54], [1.0, 2.5, 17.71], [3.03, 0.83, 18.91], [1.01, 4.16, 20.04], [3.03, 2.49, 21.23], [1.01, 0.83, 22.39], [3.04, 4.14, 23.57], [3.04, 9.1, 2.38], [1.01, 5.79, 3.56], [3.04, 7.45, 4.72], [1.01, 9.11, 5.91], [3.04, 5.79, 7.05], [1.01, 7.46, 8.24], [3.06, 9.1, 9.39], [1.0, 5.82, 10.58], [3.1, 7.48, 11.62], [1.05, 9.13, 12.97], [3.05, 7.44, 14.26], [1.01, 5.81, 15.36], [3.04, 9.1, 16.56], [1.02, 7.46, 17.71], [3.04, 5.79, 18.89], [1.01, 9.12, 20.04], [3.04, 7.45, 21.24], [1.01, 5.79, 22.39], [3.04, 9.1, 23.57], [7.09, 9.1, 2.38], [5.06, 5.79, 3.56], [7.08, 7.45, 4.72], [5.06, 9.1, 5.88], [7.08, 5.79, 7.05], [5.06, 7.46, 8.28], [7.06, 9.1, 9.39], [5.06, 5.81, 10.56], [7.02, 7.48, 11.62], [5.06, 8.87, 12.9], [7.08, 7.44, 14.26], [5.06, 5.78, 15.37], [7.08, 9.1, 16.56], [5.06, 7.44, 17.72], [7.09, 5.79, 18.89], [5.06, 9.1, 20.07], [7.08, 7.45, 21.24], [5.06, 5.79, 22.39], [7.09, 9.1, 23.57], [-1.01, 6.61, 2.35], [-3.04, 8.28, 3.59], [-1.01, 4.97, 4.72], [-3.04, 6.62, 5.89], [-1.01, 8.27, 7.08], [-3.04, 9.93, 8.25], [-1.02, 6.6, 9.38], [-3.04, 8.25, 10.61], [-1.05, 5.05, 11.72], [-1.07, 5.02, 14.25], [-3.04, 8.25, 15.34], [-0.99, 6.62, 16.58], [-3.04, 9.91, 17.7], [-1.01, 8.27, 18.87], [-3.04, 6.63, 20.08], [-1.01, 4.98, 21.23], [-3.04, 8.28, 22.37], [-1.01, 6.61, 23.6], [3.04, 1.65, 2.35], [1.01, 3.33, 3.58], [3.04, 0.02, 4.72], [1.0, 1.68, 5.88], [3.04, 3.31, 7.08], [1.01, 4.99, 8.24], [3.04, 1.64, 9.39], [0.96, 3.37, 10.63], [3.08, 0.09, 11.72], [1.0, 1.68, 12.96], [3.1, 0.06, 14.25], [0.97, 3.35, 15.31], [3.02, 1.66, 16.58], [1.0, 4.98, 17.71], [3.03, 3.31, 18.87], [1.0, 1.68, 20.07], [3.03, 0.02, 21.23], [1.01, 3.33, 22.37], [3.04, 1.65, 23.6], [3.04, 6.61, 2.35], [1.01, 8.29, 3.58], [3.04, 4.97, 4.72], [1.02, 6.64, 5.88], [3.05, 8.26, 7.09], [1.01, 9.95, 8.24], [3.02, 6.6, 9.37], [1.07, 8.33, 10.63], [3.03, 5.07, 11.7], [1.02, 6.64, 12.96], [3.02, 5.02, 14.23], [1.05, 8.31, 15.31], [3.04, 6.62, 16.55], [1.02, 9.94, 17.71], [3.05, 8.26, 18.88], [1.02, 6.64, 20.07], [3.04, 4.98, 21.22], [1.01, 8.29, 22.37], [3.04, 6.61, 23.6], [7.08, 6.61, 2.35], [5.06, 8.28, 3.57], [7.09, 4.97, 4.72], [5.06, 6.63, 5.88], [7.08, 8.26, 7.09], [5.06, 9.93, 8.14], [7.1, 6.6, 9.37], [7.09, 5.07, 11.7], [5.06, 6.54, 12.96], [7.1, 5.02, 14.23], [5.06, 8.26, 15.35], [7.08, 6.61, 16.55], [5.06, 9.91, 17.79], [7.08, 8.26, 18.88], [5.06, 6.63, 20.08], [7.08, 4.98, 21.22], [5.06, 8.29, 22.38], [7.09, 6.61, 23.6], [-3.04, 6.42, 12.96]], "top_of_the_easiest_route_A": [[-1.01, 5.8, 0.0], [-3.04, 7.44, 1.31], [-3.04, 7.44, 24.64], [3.04, 0.83, 0.0], [1.01, 2.48, 1.31], [1.01, 2.48, 24.64], [3.04, 5.8, 0.0], [1.01, 7.44, 1.31], [1.01, 7.44, 24.64], [7.09, 5.8, 0.0], [5.06, 7.44, 1.31], [5.06, 7.44, 24.64], [-1.01, 8.28, 0.0], [-3.04, 9.89, 1.26], [-3.04, 9.89, 24.69], [3.04, 3.32, 0.0], [1.01, 4.93, 1.26], [1.01, 4.93, 24.69], [3.04, 8.28, 0.0], [1.01, 9.89, 1.26], [1.01, 9.89, 24.69], [7.09, 8.28, 0.0], [5.06, 9.89, 1.26], [5.06, 9.89, 24.69], [-1.01, 9.09, 2.38], [-3.04, 5.77, 3.56], [-1.01, 7.42, 4.72], [-3.04, 9.07, 5.91], [-1.01, 5.74, 7.05], [-3.03, 7.39, 8.24], [-1.0, 9.02, 9.38], [-3.05, 5.77, 10.64], [-1.04, 7.38, 11.67], [-3.03, 9.08, 12.98], [-0.86, 7.87, 14.29], [-3.12, 5.82, 15.5], [-1.0, 9.25, 16.55], [-3.04, 7.51, 17.73], [-1.01, 5.86, 18.88], [-3.04, 9.14, 20.05], [-1.01, 7.48, 21.23], [-3.04, 5.81, 22.4], [-1.01, 9.11, 23.57], [3.04, 4.13, 2.38], [1.01, 0.81, 3.56], [3.04, 2.47, 4.72], [1.02, 4.11, 5.9], [3.04, 0.79, 7.07], [1.02, 2.43, 8.24], [3.03, 4.1, 9.39], [1.0, 0.77, 10.56], [3.06, 2.44, 11.66], [1.29, 4.09, 13.09], [3.08, 2.5, 14.35], [0.98, 0.91, 15.39], [3.06, 4.18, 16.58], [0.99, 2.55, 17.75], [3.03, 0.86, 18.93], [1.0, 4.19, 20.04], [3.03, 2.51, 21.24], [1.0, 0.85, 22.4], [3.04, 4.14, 23.57], [3.04, 9.09, 2.38], [1.01, 5.77, 3.56], [3.04, 7.43, 4.72], [1.02, 9.07, 5.9], [3.04, 5.75, 7.06], [1.02, 7.4, 8.24], [3.05, 9.05, 9.4], [1.09, 5.77, 10.53], [3.04, 7.4, 11.67], [1.08, 9.12, 12.98], [3.01, 7.46, 14.31], [0.94, 5.83, 15.29], [3.03, 9.13, 16.62], [1.0, 7.5, 17.73], [3.02, 5.82, 18.91], [1.0, 9.15, 20.06], [3.03, 7.47, 21.25], [1.01, 5.81, 22.39], [3.04, 9.1, 23.58], [7.09, 9.09, 2.38], [5.06, 5.78, 3.56], [7.09, 7.42, 4.71], [5.07, 9.07, 5.91], [7.1, 5.73, 7.05], [5.07, 7.4, 8.24], [7.09, 9.01, 9.33], [5.08, 5.75, 10.58], [7.1, 7.1, 11.73], [4.8, 9.1, 13.04], [7.09, 7.8, 14.23], [5.08, 5.86, 15.38], [7.07, 9.22, 16.56], [5.05, 7.49, 17.74], [7.08, 5.87, 18.88], [5.06, 9.14, 20.07], [7.08, 7.48, 21.23], [5.06, 5.8, 22.4], [7.09, 9.11, 23.57], [-1.01, 6.6, 2.35], [-3.04, 8.27, 3.58], [-1.01, 4.94, 4.72], [-3.03, 6.6, 5.87], [-1.01, 8.2, 7.08], [-3.03, 9.87, 8.24], [-1.01, 6.5, 9.41], [-3.06, 8.27, 10.56], [-1.84, 6.0, 13.55], [-2.99, 8.3, 15.34], [-1.02, 6.76, 16.5], [-3.04, 9.98, 17.73], [-1.01, 8.35, 18.86], [-3.03, 6.67, 20.08], [-1.01, 5.01, 21.22], [-3.04, 8.3, 22.37], [-1.01, 6.62, 23.59], [3.04, 1.64, 2.35], [1.01, 3.31, 3.58], [3.04, -0.01, 4.74], [1.01, 1.64, 5.88], [3.04, 3.26, 7.08], [1.01, 4.91, 8.2], [3.05, 1.61, 9.42], [0.97, 3.27, 10.67], [2.97, 0.0, 11.65], [1.11, 1.66, 13.0], [2.96, 0.06, 14.34], [1.06, 3.37, 15.44], [2.99, 1.69, 16.63], [1.0, 5.04, 17.67], [3.03, 3.33, 18.9], [1.0, 1.71, 20.09], [3.03, 0.03, 21.25], [1.01, 3.35, 22.37], [3.04, 1.65, 23.6], [3.04, 6.6, 2.35], [1.02, 8.27, 3.58], [3.04, 4.95, 4.73], [1.01, 6.6, 5.88], [3.05, 8.23, 7.08], [1.02, 9.87, 8.23], [3.08, 6.58, 9.4], [1.01, 8.23, 10.62], [3.1, 4.95, 11.7], [0.99, 6.58, 12.93], [3.1, 5.02, 14.31], [1.08, 8.34, 15.43], [3.02, 6.62, 16.59], [1.01, 9.99, 17.75], [3.04, 8.28, 18.92], [1.01, 6.68, 20.07], [3.03, 4.99, 21.23], [1.01, 8.31, 22.38], [3.04, 6.61, 23.6], [7.09, 6.6, 2.34], [5.07, 8.27, 3.58], [7.09, 4.95, 4.72], [5.07, 6.6, 5.88], [7.09, 8.2, 7.06], [5.06, 9.88, 8.24], [7.09, 6.53, 9.38], [5.12, 8.26, 10.67], [7.08, 4.78, 11.7], [5.02, 6.64, 13.0], [7.09, 5.31, 14.13], [5.02, 8.32, 15.41], [7.07, 6.78, 16.48], [5.05, 9.97, 17.77], [7.07, 8.33, 18.88], [5.05, 6.66, 20.09], [7.08, 5.01, 21.22], [5.06, 8.3, 22.38], [7.08, 6.62, 23.6], [-0.92, 4.73, 11.93]]}, "notes_on_the_results": {"doubts": ["For Ti in place of Ni, with one Ni vacancy, at the boundary: in this narrow cell it can travel through its periodic image, by a closed row of displaced atoms or by leaving a part of itself behind, which is no lone defect's route. Such forms, and the hops whose proposed paths do so, were set aside. ", "For Ti in place of Ni, with one Ni vacancy, at the boundary: its route along [1-10] passes a form with an atom on another element's site, and such routes weren't sought systematically.", "For Ti in place of Ni, with one Ni vacancy, at the boundary: its route along [11-1] passes a form with an atom on another element's site, and such routes weren't sought systematically."]}, "run_times": ["search for forms and paths on the learned potential PET-MAD, 2 runs (175 atoms): 1,931 to 4,746 s each on 16 vCPUs (AMD EPYC).", "r²SCAN relaxations of forms, paths and saddles in the DFT code, 15 runs (175 atoms): 18 to 198 s each on one H100.", "force constants on the learned potential PET-MAD, from which DFT's optimiser starts, 12 runs (175 atoms): 39 to 258 s each on 8 vCPUs (AMD EPYC, Intel Xeon).", "search for forms and paths on the learned potential PET-MAD, 14 runs (127 to 175 atoms): 3 to 677 s each on 8 vCPUs (AMD EPYC, Intel Xeon).", "r²SCAN single point, with a search for lower electronic states, in the DFT code, 21 runs (127 to 175 atoms): 38 to 102 s each on one H100.", "PBEsol stresses of the perfect crystal, for its lattice, in the DFT code (2 atoms): 5 s on 16 vCPUs (AMD EPYC).", "PBEsol single point, with a search for lower electronic states, in the DFT code, 6 runs (127 to 175 atoms): 20 to 30 s each on one H100.", "RPBE stresses of the perfect crystal, for its lattice, in the DFT code (2 atoms): 7 s on 16 vCPUs (AMD EPYC).", "RPBE single point, with a search for lower electronic states, in the DFT code, 7 runs (127 to 175 atoms): 18 to 32 s each on one H100.", "r²SCAN single point, with a search for lower electronic states, in the DFT code, 2 runs (128 to 176 atoms): 32 to 45 s each on one H200.", "PBEsol single point, with a search for lower electronic states, in the DFT code, 2 runs (128 to 176 atoms): 20 to 24 s each on one H200.", "RPBE single point, with a search for lower electronic states, in the DFT code (176 atoms): 21 s on one H200.", "r²SCAN relaxations of forms, paths and saddles in the DFT code, 4 runs (127 atoms): 336 to 1,041 s each on 8 vCPUs (AMD EPYC 9755)."]}